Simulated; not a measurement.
{"formula": "Sn2GeTe3", "space_group": "Pm", "property": "spin–orbit splittings at the band edges", "method": {"name": "r²SCAN with spin–orbit coupling", "program": "dft", "known_error": "In our tests on 11 semiconductors with no atom heavier than tellurium, r²SCAN's split-off energies were typically 5% under the measured ones (in Carrier and Wei, arXiv:cond-mat/0403409), while its gaps are usually too narrow, and its spin splittings have had only one test against measurement (Sakano et al., arXiv:1205.3005)."}, "notes": ["The bands, and so the gap, were made self-consistent with spin–orbit coupling, with no atom moved.", "The ground state's gap with the coupling is from another run, whose band edges were sought in another way.", "Coordinates of k are in the reciprocal axes of the conventional cell.", "The remaining notes are on the crystal's structure and ground state.", "The ground state's band edges weren't searched for again with spin–orbit coupling, so its gap with that may be too wide. The ground state's two gaps alone don't show whether spin–orbit coupling has inverted the bands."], "caution": "Some of these results are doubtful; see the notes after them.", "structure": {"cell": {"a": 12.523, "b": 4.368, "c": 13.471, "beta": 91.91}, "sites": [["Sn", "1a", 0, 0, 0], ["Sn", "1a", 0.0003, 0, 0.6657], ["Sn", "1a", 0.0038, 0, 0.3346], ["Sn", "1a", 0.5011, 0, 0.6713], ["Sn", "1a", 0.5035, 0, 0.0046], ["Sn", "1a", 0.5062, 0, 0.3382], ["Sn", "1b", 0.2552, 0.5, 0.8269], ["Sn", "1b", 0.2573, 0.5, 0.1689], ["Ge", "1b", 0.2661, 0.5, 0.4959], ["Ge", "1b", 0.758, 0.5, 0.8208], ["Ge", "1b", 0.7598, 0.5, 0.1554], ["Ge", "1b", 0.7633, 0.5, 0.4884], ["Te", "1a", 0.2434, 0, 0.67], ["Te", "1a", 0.2441, 0, 0.0126], ["Te", "1a", 0.2476, 0, 0.3556], ["Te", "1a", 0.7442, 0, 0.684], ["Te", "1a", 0.7457, 0, 0.0186], ["Te", "1a", 0.7482, 0, 0.3516], ["Te", "1b", 0.4903, 0.5, 0.513], ["Te", "1b", 0.4973, 0.5, 0.8465], ["Te", "1b", 0.4996, 0.5, 0.1806], ["Te", "1b", 0.9851, 0.5, 0.8421], ["Te", "1b", 0.9873, 0.5, 0.1763], ["Te", "1b", 0.9871, 0.5, 0.5087]], "relaxed_in": "r²SCAN+rVV10", "starting_structure": "a calculated one from the Alexandria database"}, "values": {"r²SCAN_gap_without_the_coupling_eV": 0.19, "r²SCAN_gap_with_the_coupling_eV": 0.07, "valence_top_at": "near k = (0, 0.48, 0)", "conduction_bottom_at": "near k = (0, 0.48, 0)", "valence_spin_splitting_meV": 77, "valence_spin_splitting_coefficient_α_eV_Å": 2.3, "conduction_spin_splitting_meV": 67, "conduction_spin_splitting_coefficient_α_eV_Å": 1.8}, "ground_state": {"method": "r²SCAN+rVV10", "program": "dft", "energy_above_hull_meV_per_atom": 24, "magnetic_order": "none"}, "notes_on_the_results": {"notes": ["In so narrow a gap the coupling may have inverted the bands, which this calculation doesn't check.", "r²SCAN's gap with the coupling, 0.07 eV, is well under HSE06's with spin–orbit coupling, 0.15, which can make the spin splittings many times too large.", "Without the coupling, neither edge is a threefold level that lies clear of the other bands, so no split-off energy is given.", "Spins at the valence edge: the band's two branches lie 77 meV apart. The edge lies 0.026 Å⁻¹ from the zone-boundary point k = (0, 0.5, 0), where time reversal makes them meet, and 27 meV higher than the band there. Near that point they part by 2αk, with a linear coefficient α of 2.28 eV Å roughly along [1 0 −2], 1.68 along [0 1 0], and next to nothing at right angles to both. The edge's offset is partly in a direction with less splitting, and parts the levels only as 0.019 Å⁻¹ would at the largest α. The spins circle round the point at right angles to k, in Rashba's pattern. Their component along any one axis makes up at most 63% of their squared length, with each direction of k weighted by its splitting squared. Rashba's pattern makes up 98% of the spins' squared length, with the same weights.", "Spins at the conduction edge: the band's two branches lie 67 meV apart. The edge lies 0.024 Å⁻¹ from the zone-boundary point k = (0, 0.5, 0), where time reversal makes them meet, and 23 meV lower than the band there. Near that point they part by 2αk, with a linear coefficient α of 1.75 eV Å roughly along [1 0 −2], 1.58 along [0 1 0], and next to nothing at right angles to both. The spins turn the opposite way to k as k goes round the point, in Dresselhaus's pattern. Their component along any one axis makes up at most 74% of their squared length, with each direction of k weighted by its splitting squared. But the spin–orbit field that splits the branches keeps less to one axis than the spins do, since they follow it more fully along some axes than along others. The field's share, which is the largest α² over the sum of α² along α's three principal axes, is 55%, and counts as the overall share. Rashba's pattern makes up 9% of the spins' squared length, with the same weights.", "The remaining notes are on the crystal's structure and ground state.", "In r²SCAN+rVV10, a gap as narrow as this crystal's is often half the real one, or less."]}, "run_times": {"this_property": ["r²SCAN single point (24 atoms, 12 k-points): 46 s on 4 vCPUs (Intel Xeon).", "r²SCAN single point (24 atoms, 60 k-points): 41 s on 16 vCPUs (Intel Xeon).", "r²SCAN single point with band energies, 3 runs (24 atoms, 36 k-points): from 34 s (bands at 5 k-points) to 93 s (bands at 67 k-points) on 16 vCPUs (Intel Xeon), summing to 2.9 min.", "r²SCAN+SOC single point with band energies (24 atoms, 24 k-points, with a search for the band edges over many further k-points): 10 min on 16 vCPUs (Intel Xeon).", "Together these used 3.8 vCPU-hours."]}}